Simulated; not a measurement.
{"formula": "LaMg2Sn2", "space_group": "I4/mmm", "property": "relaxed structure and formation energy", "method": {"name": "r²SCAN", "program": "dft", "known_error": "On alloys and other crystals with few anions or none in our tests, it missed measured formation enthalpies by 0.05 eV per atom and volumes by 1.5% on average. Its competing phases and elements may have used any of our builds. Put on one zero, their energies agreed within 0.13 meV per atom in nine of ten, but about one magnetic run in fifty ended in another state."}, "notes": ["A learned potential took the relaxation's first steps, and DFT finished it. No distortion of lower symmetry was looked for, except any that an order of spins or orbitals brings, so the crystal may be unstable against one.", "The values with spin–orbit coupling rest on a further run, with no atom moved. All the others leave it out.", "The hull is built from a list of measured and predicted phases of these elements, in the same method. Most of those were relaxed by a learned potential and then loosely by DFT, which in a few left the potential's cell as it was.", "The states at the Fermi level are averaged over about 0.1 eV.", "The formation energy is relative to double hcp La, hcp Mg and grey Sn.", "r²SCAN puts grey tin, the reference for Sn, about 0.1 eV per atom too far below white tin, the metal (against the real difference in Mehl et al., arXiv:2010.07168). So a metal's formation energy can be about 0.1 eV too high for each Sn atom, as our fit to measured intermetallics also finds, with a wide scatter. That changes its energy above the hull only where elemental Sn is a competing phase."], "caution": "Some of these results are doubtful; see the notes after them.", "structure": {"cell": {"a": 4.579, "c": 12.764}, "sites": [["La", "2a", 0, 0, 0], ["Mg", "4d", 0, 0.5, 0.25], ["Sn", "4e", 0, 0, 0.3879]], "relaxed_in": "r²SCAN", "before_relaxation": {"source": "a calculated one from the Alexandria database", "space_group": "I4/mmm", "cell": {"a": 4.564, "c": 12.946}, "sites": [["La", "2a", 0, 0, 0], ["Mg", "4d", 0, 0.5, 0.25], ["Sn", "4e", 0, 0, 0.389]]}}, "values": {"formation_energy_eV_per_atom": -0.543, "energy_above_hull_meV_per_atom": 35, "cohesive_energy_eV_per_atom": 3.32, "band_gap_eV": 0.0, "states_at_fermi_level_per_eV_per_atom": 0.47, "unenhanced_sommerfeld_coefficient_mJ_per_K2_per_mol_of_atoms": 1.11, "density_g_per_cm3": 5.27, "volume_Å3_per_atom": 26.76, "magnetic_order": "none", "formation_energy_with_spin_orbit_eV_per_atom": -0.545, "band_gap_with_spin_orbit_eV": 0.0, "states_at_fermi_level_with_spin_orbit_per_eV_per_atom": 0.47, "dimensions_of_bonding": 3, "is_polar": false, "nearest_neighbours_Å": {"Sn–Sn": 2.86, "Mg–Sn": 2.89, "La–Sn": 3.54}, "neighbours": {"La": "8 Sn at 3.54 Å and 8 Mg at 3.93 Å", "Mg": "4 Sn at 2.89 Å, 4 Mg at 3.24 Å and 4 La at 3.93 Å", "Sn": "1 Sn at 2.86 Å, 4 Mg at 2.89 Å and 4 La at 3.54 Å"}, "lowest_mixture_of_other_formulas": [{"formula": "La4Mg5Sn6", "space_group": "Cmc2_1", "share_of_atoms": 0.682, "formation_energy_eV_per_atom": -0.69, "structure_is_from": "Alexandria"}, {"formula": "Mg2Sn", "space_group": "Fm-3m", "share_of_atoms": 0.218, "formation_energy_eV_per_atom": -0.26, "structure_is_from": "the Materials Project"}, {"formula": "La2Mg3Sn6", "space_group": "Cmcm", "share_of_atoms": 0.1, "formation_energy_eV_per_atom": -0.512, "structure_is_by_analogy": true}], "energy_above_that_mixture_meV_per_atom": 35}, "notes_on_the_results": {"notes": ["Learned potentials relaxed some other structures of this formula and put them higher, and DFT didn't calculate them, so one may still be lower. The nearest is in space group P4/mmm, and is estimated to lie about 35 meV per atom higher.", "The relaxed crystal is itself among the listed phases, one from Alexandria.", "No lower state came from starting with parallel or opposed spins."]}, "run_times": {"relaxation_and_ground_state": ["The learned potential PET-MAD, first guess at the structure, which DFT may not use (5 atoms): 10 s on 4 vCPUs (AMD EPYC).", "r²SCAN single point, 9 runs: from 6 s (5 atoms, 243 k-points, light settings) to 16 s (10 atoms, 128 k-points, spin-polarised, light settings) on 4 vCPUs (AMD EPYC), summing to 81 s.", "r²SCAN single point (10 atoms, 144 k-points, spin-polarised, light settings): 11 s on 16 vCPUs (AMD EPYC).", "r²SCAN relaxation (5 atoms, 256 k-points, 5 steps): 13 s on 4 vCPUs (AMD EPYC).", "r²SCAN single point with band energies (5 atoms, 400 k-points, bands at 153 k-points): 9 s on 4 vCPUs (AMD EPYC).", "r²SCAN single point with density of states (5 atoms, 147 k-points, 1,176-point k-mesh for the density of states): 9 s on 4 vCPUs (AMD EPYC).", "r²SCAN+SOC single point with density of states (5 atoms, 147 k-points, 1,176-point k-mesh for the density of states): 11 s on 16 vCPUs (AMD EPYC).", "Together these used 14 vCPU-minutes."]}}